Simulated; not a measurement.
{"formula": "RbScCr2O8", "space_group": "Pnma", "property": "refractive index and optical absorption", "method": {"name": "r²SCAN by independent particles, moved to HSE06's gap, without excitons, local fields, phonons or spin–orbit coupling", "program": "dft", "known_error": "In our tests on 54 crystals with direct gaps over 1.2 eV, it missed the refractive index measured below the gap by 3% on average, while Abbe numbers were about a quarter too high, and absorption near the edge was often only half the measured."}, "notes": ["The chromate ion also absorbs light below this gap, by an excitation within the ion, so the gap is no edge of absorption. The onsets and the Abbe number are then too high, and the index too low.", "The onsets share the error of HSE06's gap. We have no test on chromates, and in our tests on 35 oxides of other early transition metals with wide gaps, HSE06 lay 1.0 eV above the measured edge of absorption on average.", "Coordinates of k are in the reciprocal axes of the conventional cell.", "The remaining notes are on the crystal's structure and ground state.", "In a chromate or an alkali metal's vanadate, the gap in r²SCAN can be too wide, as four were by 15 to 23% in our tests."], "caution": "The crystal's structure or ground state is in some doubt; see the notes after the results.", "structure": {"cell": {"a": 15.548, "b": 5.689, "c": 8.365}, "sites": [["Rb", "4c", 0.2109, 0.25, 0.0034], ["Sc", "4c", 0.4452, 0.25, 0.2342], ["Cr", "4c", 0.1216, 0.25, 0.537], ["Cr", "4c", 0.4163, 0.25, 0.6439], ["O", "4c", 0.0221, 0.25, 0.4721], ["O", "4c", 0.1873, 0.25, 0.3918], ["O", "4c", 0.3331, 0.25, 0.7543], ["O", "4c", 0.383, 0.25, 0.4547], ["O", "8d", 0.0266, 0.511, 0.1764], ["O", "8d", 0.1379, 0.0095, 0.6476]], "relaxed_in": "r²SCAN", "starting_structure": "a calculated one from the Materials Cloud three-dimensional crystals database, as copied in the data set Massive Atomic Diversity"}, "values": {"refractive_index_at_long_wavelengths": 2.01, "electronic_permittivity": 4.04, "refractive_index_at_589_nm": 2.09, "refractive_index_at_589_nm_by_polarisation": {"along a": 2.09, "along b": 2.1, "along c": 2.08}, "birefringence_at_long_wavelengths": 0.014, "birefringence_at_589_nm": 0.02, "abbe_number": 17, "onset_of_direct_absorption_at_1_per_μm_eV": 4.12, "onset_above_band_gap_eV": 0.12, "onset_of_direct_absorption_at_10_per_μm_eV": 4.29, "direct_absorption_at_589_nm_per_μm": 0, "efficiency_of_an_ideal_solar_cell_0.5_μm_thick_by_direct_absorption_percent": 0.0}, "ground_state": {"method": "r²SCAN", "program": "dft", "energy_above_hull_meV_per_atom": 6, "magnetic_order": "none"}, "notes_on_the_results": {"notes": ["Every transition is moved up by 1.14 eV, which makes the least direct gap 4.06 eV, as in HSE06. The band gap in HSE06 is 4.00 eV, and without phonons nothing is absorbed between the two.", "The transition across r²SCAN's least direct gap, at a point near k = (0, 0.13, 0.5), is weak: its Kane energy 2|p|²/m is 0.02 eV, as a mean over polarisations (0.04 along a, 0.00 along b and 0.00 along c). Several states lie at each end, and the Kane energy is summed over those at one end. The first transition at that point whose mean Kane energy is 1 eV or more lies 0.44 eV higher.", "The polarisations' onsets lie close together: their spread, from where one reaches 1 per μm to where all do, is 0.07 eV.", "Up to 11 eV, the mean ε₂, smoothed by 0.1 eV, has peaks of 7.1 at 4.6 eV, 5.0 at 6.2 eV, 4.9 at 7.9 eV and 3.3 at 9.2 eV.", "The remaining notes are on the crystal's structure and ground state.", "The crystal lies 6 meV per atom above another structure of this formula, one from Alexandria in space group P-3."]}, "run_times": {"this_property": ["HSE06 single point with band energies (48 atoms, 18 k-points, bands at 8 k-points): 66 s on 32 vCPUs (Intel Xeon).", "r²SCAN single point with independent-particle optics (48 atoms, 24 k-points, 12-point k-mesh for the optics, 405 bands, k·p interpolation between the k-points): 2.0 min on 16 vCPUs (Intel Xeon).", "r²SCAN single point with independent-particle optics (48 atoms, 24 k-points, 1 k-point for the optics, 138 empty bands): 44 s on 16 vCPUs (Intel Xeon).", "Together these used 79 vCPU-minutes."]}}